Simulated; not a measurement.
{"series": "Os in place of Au at the dislocations of Au", "what_changes": "the dislocation", "about": "These values are gathered from the members' own records, and the series may have further members that aren't given here. A pair of members is compared in the methods that have both. The methods disagree on it if two put it in opposite orders, each by more than any stated margin, and it's otherwise too close to tell if one is within that margin. Signs are counted likewise. A percentage is null where the mean size is within the margin. Agreement between methods doesn't show that they're right.", "quantities": [{"quantity": "the binding energy at the best place found, in eV (positive for attraction)", "methods_and_checks": ["Plane-wave PAW DFT, on periodic arrays of dislocations 1 to 4 nm apart. PBEsol relaxed the structures, or RPBE those of Fe, Co and Ni, and the other methods are single points. This kind of calculation narrowly missed its check against measurements. r²SCAN gave 9 of 13 bindings within a factor of 1.5 (median error 18%), while H in Al, N in Fe, O in Ta and Ag in Al were 36 to 70% too weak. Differences between like cases had 13 of 16 signs right, but a median error of 53%, where 50% was allowed. That covers only the hosts Al, Fe, Ni, Cu, Ag, Ta and W."], "members": [{"member": "1/2⟨110⟩ 60° dislocation", "PBEsol": 0.03, "r²SCAN": 0.07, "RPBE": 0.07}, {"member": "1/2⟨110⟩ edge dislocation", "note": "Its record lists doubts.", "PBEsol": -0.02, "r²SCAN": 0.02, "RPBE": 0.01}], "agreement": {"margin": 0.03, "all methods": {"on_each_member's_sign": {"agree": 0, "disagree": 0, "too_close_to_tell": 2}, "on_each_pair's_order": {"agree": 1, "disagree": 0}}, "r²SCAN against PBEsol": {"on_each_member's_sign": {"agree": 0, "disagree": 0, "too_close_to_tell": 2}, "on_each_pair's_order": {"agree": 1, "disagree": 0}, "mean_difference": 0.04, "mean_absolute_difference_as_percent_of_the_mean_size": null, "mean_absolute_difference_in_changes_between_members_as_percent_of_their_mean_size": 0.0}, "RPBE against PBEsol": {"on_each_member's_sign": {"agree": 0, "disagree": 0, "too_close_to_tell": 2}, "on_each_pair's_order": {"agree": 1, "disagree": 0}, "mean_difference": 0.035, "mean_absolute_difference_as_percent_of_the_mean_size": null, "mean_absolute_difference_in_changes_between_members_as_percent_of_their_mean_size": 20.0}}}]}